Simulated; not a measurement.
{"formula": "MgZnSe2", "space_group": "Pmc2_1", "property": "point defect", "of": {"defect": "Se on Zn's site"}, "method": {"name": "r²SCAN+rVV10 supercell at one k-point, searched from several starting structures in PBEsol, corrected for its size, and set against HSE06's band edges", "program": "VASP 6.6.1, with our DFT code for the band edges and the permittivity, and pydefect 0.10.1 for the correction"}, "notes": ["Charges from +4 to −2 were calculated, in a supercell of 48 atoms whose images lie 9.8 Å apart. There, at one mean-value k-point, away from Γ, VASP relaxed 29 defect structures with PBEsol, and then, with r²SCAN+rVV10, the best at each charge that the defect held. A relaxation stops, often at its first step in the second functional, once it is predicted to gain under 4 meV more in the first or 8 meV in the second, and that gain is counted. One that runs out of steps may have up to 50 meV left. The size correction (after Kumagai and Oba) uses a static permittivity of 7.6 to 8.1 by axis.", "The remaining notes are on the crystal's structure and ground state.", "The gap in r²SCAN+rVV10 is typically 20 to 30% too narrow, by our tests."], "caution": "Some of these results are doubtful; see the notes after them.", "structure": {"cell": {"a": 4.081, "b": 7.11, "c": 6.685}, "sites": [["Mg", "2a", 0, 0.1706, 0], ["Zn", "2b", 0.5, 0.3363, 0.4994], ["Se", "2a", 0, 0.1738, 0.3841], ["Se", "2b", 0.5, 0.3436, 0.8662]], "relaxed_in": "r²SCAN+rVV10", "starting_structure": "a calculated one from the Alexandria database"}, "values": {"host_band_gap_eV": 3.0, "stable_charges": [2, 1, 0, -2], "further_charges_may_be_stable": true, "transition_levels": [{"charges": "+2/+1", "above_valence_band_eV": 0.28, "below_conduction_band_eV": 2.73}, {"charges": "+1/0", "above_valence_band_eV": 0.71, "below_conduction_band_eV": 2.29}, {"charges": "0/-2", "above_valence_band_eV": 1.8, "below_conduction_band_eV": 1.2}], "formation_energy_with_fermi_level_at_valence_band_top_eV": {"+2": 0.63, "+1": 0.91, "0": 1.62, "-1": 3.48, "-2": 5.22}, "formation_energy_with_fermi_level_in_mid_gap_eV": 1.62, "growth_for_these_energies": {"favours_the_defect": "most", "chemical_potentials_from_elements_at_0_K_eV": {"Se": -0.07, "Zn": -1.59}, "in_equilibrium_with": ["the phases into which the crystal would decompose, in its place", "solid MgSe from the Materials Project", "solid ZnSe from the Materials Project", "solid MgSe₂ from the Materials Project"]}, "opposite_growth": {"chemical_potentials_from_elements_at_0_K_eV": {"Se": -1.66, "Zn": 0.0}, "in_equilibrium_with": ["the phases into which the crystal would decompose, in its place", "elemental Zn", "solid ZnSe from the Materials Project"], "adds_to_formation_energy_eV": 3.18}, "unpaired_electrons": {"+2": 0, "+1": 1, "0": 0, "-2": 0}, "capture_of_a_carrier": {"charge_before": -2, "captures": "hole", "zero_phonon_line_eV": 1.75, "relaxation_energy_eV": 0.42, "mean_phonon_energy_meV": 20, "huang_rhys_factor": null, "classical_barrier_to_nonradiative_capture_eV": 1.05, "emission_peak_if_radiative_eV": 1.33, "emission_width_at_300_K_eV": 0.36}}, "ground_state": {"method": "r²SCAN+rVV10", "program": "our DFT code", "energy_above_hull_meV_per_atom": 27, "magnetic_order": "none"}, "notes_on_the_results": {"notes": ["Aligned by the mean electrostatic potential, HSE06's valence-band top lies 0.33 eV below r²SCAN+rVV10's, and its conduction-band bottom 0.18 eV above r²SCAN+rVV10's, whose gap is 2.49 eV with the supercell's settings. Unless it is said below, a deep level stays put while those edges move, so its depth changes by that edge's shift.", "The level (0/−2) takes more than one electron at once, but there the charge −1 lies 0.05 eV higher, so near that a negative U isn't shown.", "At a charge of +2, it has 4 Se at 2.53 to 2.64 Å, where Zn had 4 Se at 2.46 Å. At a charge of +1, with one unpaired electron and 83% of the atoms' spin on two Se, it has 4 Se at 2.51 to 2.99 Å, where Zn had 4 Se at 2.46 Å, and lies 0.5 Å off the site. At a charge of 0, it has 3 Se at 2.51 to 2.61 Å, where Zn had 4 Se at 2.46 Å (of which 1 Se is now 3.36 Å away), and lies 1.0 Å off the site. At a charge of −2, it has 2 Se at 2.57 to 2.77 Å and 2 Mg at 2.63 Å, where Zn had 4 Se at 2.46 Å (of which 2 Se are now 3.58 to 3.63 Å away), and lies 1.8 Å off the site, and one Se atom has moved 1.3 Å away from the defect's site.", "These energies put the crystal 27 meV per atom above its competing phases of other formulas, which is within the functional's error, so it is taken as level with them, which narrows the chemical potentials' range or fixes them.", "At a charge of −2 the defect can capture a hole from the valence-band top, which frees 1.75 eV. The atoms then move, by 11.9 amu^½ Å in mass-weighted distance, and give 0.42 eV to phonons, so the emission peaks at 1.33 eV. Of that relaxation, 0.13 eV is the correction for the cell's size, mostly for the ions' polarisation beyond it. The motion and its forces are only those within the cell. By the forces that set off that motion, the phonons' mean energy is 20 meV, and so the Huang–Rhys factor is 21. That makes the band 0.22 eV wide at half its height in the cold, and 0.36 eV at 300 K. The two states' parabolas cross 1.1 eV up, which is the classical barrier to capture without light. Any error in HSE06's gap passes into these energies. This capture is at the level (−1/−2), 1.75 eV above the valence-band top and 1.25 eV below the conduction-band bottom. That isn't among the levels above, since the state at a charge of −1 misses being stable by 0.05 eV where it comes nearest. In that state, with one unpaired electron and 79% of the atoms' spin on two Se, it has 3 Se at 2.60 to 3.02 Å and 2 Mg at 3.09 Å, where Zn had 4 Se at 2.46 Å (of which 1 Se is now 3.49 Å away), and lies 1.3 Å off the site. Stiff modes rule the phonons' mean energy, and far softer ones the atoms' motion, so that Huang–Rhys factor can't be trusted. In our tests in GaN, this method's emission peaks were 0.15 to 0.9 eV too low.", "That near the valence-band top, and at so high a charge, (+2/+1) may not lie in the gap at all, given the error of the correction for the cell's size.", "With the Fermi level less than 0.39 eV below the conduction-band bottom its energy is below zero, so it would form until it had pushed the Fermi level back.", "The level (+2/+1) lies inside r²SCAN's own valence band, and would leave the gap if it moved with that edge to HSE06's. Only the nearest neighbours are listed, so longer bonds may be left out. HSE06 often makes so wide a gap too narrow, by a few tenths of an eV or, in the widest, by over 2 eV, so levels may lie further from one edge or both than is given, and one just inside the true gap may be missed. The edges' error also passes into the formation energies of charged states, and of those with a shallow or localised carrier.", "Another form of this crystal is 3 meV per atom lower, so this one may be unstable to a distortion that this supercell can't hold."], "on_the_method": {"known_error": "This sort of defect wasn't checked systematically, but donors' levels deeper than 0.1 eV were 0.4 eV from measured ones on average, and anion vacancies' 0.6 eV; formation energies were 0.5 eV off for Schottky and Frenkel pairs, nearly all in halides, and a like calculation of neutral oxygen vacancies was 0.8 eV off."}}, "run_times": {"this_property": ["Our DFT code, r²SCAN single point, 2 runs (8 atoms): 7 s (54 k-points) and 10 s (192 k-points) on 4 vCPUs (AMD EPYC).", "Our DFT code, r²SCAN single point with band energies, 2 runs (8 atoms, 54 k-points): 8 s (bands at 4 k-points) and 16 s (bands at 78 k-points) on 4 vCPUs (AMD EPYC).", "Our DFT code, HSE06 single point (8 atoms, 54 k-points): 43 s on 16 vCPUs (Intel Xeon).", "Our DFT code, r²SCAN single point with band energies (8 atoms, 108 k-points, bands at 4 k-points): 7 s on 4 vCPUs (AMD EPYC).", "Our DFT code, r²SCAN DFPT Γ-point phonons, permittivity and Born charges with their ground state (8 atoms, 90 k-points, further k-points of its own for the field's response): 95 s on 16 vCPUs (Intel Xeon).", "pydefect, finite-size charge corrections, 29 runs: 1 to 3 s each on 4 vCPUs (AMD EPYC), summing to 59 s.", "Its runs, timed or not, include those on the perfect crystal, and any on an element, but not those behind its hull of competing phases."]}}